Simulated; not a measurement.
{"formula": "MgCo2Ga2", "space_group": "P4/m", "property": "altermagnetism and spin splitting", "method": {"name": "r²SCAN", "program": "dft", "known_error": "Its classing of a given order agreed with a second analysis for all 137 antiferromagnets in our tests, so it is as sure as the calculated order and structure."}, "notes": ["The remaining notes are on the crystal's structure and ground state.", "r²SCAN puts the magnetic metals Cr, Fe and Co too low in energy beside many of their compounds, so one that has been made can seem unstable, most of all where that element is among its competing phases.", "In an intermetallic compound, boride, carbide or silicide of a transition metal, the gap in r²SCAN can be too wide as well as too narrow.", "r²SCAN can choose the wrong magnetic order, or give one to a crystal that really has none."], "caution": "The crystal's structure or ground state is in some doubt; see the notes after the results.", "values": {"is_altermagnet": false, "largest_spin_moment_within_a_sphere_μB": 1.25, "best_other_order_less_best_altermagnet_meV_per_magnetic_atom": -14}, "structure": {"cell": {"a": 6.94, "c": 2.802}, "sites": [["Mg", "1a", 0, 0, 0], ["Mg", "1c", 0.5, 0.5, 0], ["Co", "4k", 0.1576, 0.32, 0.5], ["Ga", "4j", 0.1367, 0.6241, 0]], "relaxed_in": "r²SCAN", "starting_structure": "a calculated one from the Alexandria database"}, "ground_state": {"method": "r²SCAN", "program": "dft", "energy_above_hull_meV_per_atom": 75, "magnetic_order": "antiferromagnetic"}, "notes_on_the_results": {"notes": ["In the calculated order, spins are opposed in all of the Co–Co pairs at 2.80 Å and in all at 3.32 Å. The real crystal's pattern can be another.", "It isn't an altermagnet, since a translation takes one spin's atoms to the other's, which makes the two spins' bands the same at every k-point. Of the orders that were searched, the best altermagnet lies 14 meV per Co higher. That compares the best order of each sort on the structure and k-points of the search's rougher runs, and so leaves out what each gains by relaxing.", "The remaining notes are on the crystal's structure and ground state.", "The crystal's relaxation began in space group P4/mbm with 10 atoms in the primitive cell, and didn't keep that symmetry.", "Against the structure on which the magnetic orders were first compared, the lowest one's relaxation strains the crystal by up to 2.1% and shifts atoms by up to 0.14 Å."]}}